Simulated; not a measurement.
{"formula": "SrScPt2", "space_group": "P4/mmm", "property": "Bader charges", "method": {"name": "r²SCAN, with Bader's analysis of the density", "program": "our DFT code", "known_error": "In our tests on over 100 crystals, our DFT code's and VASP's mean charges of an element differed by 0.01 e in the median, and by about 0.3 e at most, in perchlorates, where our DFT code's match a calculation with all the electrons."}, "notes": ["A Bader charge is not an oxidation state: in a salt it's usually smaller, and in an alloy it also counts how the atoms share the space.", "Our own script averages the atoms' charges, and gives any maximum of the density on a bond between two like atoms of a non-metal or metalloid to those atoms.", "Electrons between the atoms, as in an electride, count as an atom's unless the density has a maximum there.", "The values leave out spin–orbit coupling."], "structure": {"cell": {"a": 3.393, "c": 7.255}, "sites": [["Sr", "1a", 0, 0, 0], ["Sc", "1b", 0, 0, 0.5], ["Pt", "2h", 0.5, 0.5, 0.2987]], "relaxed_in": "r²SCAN", "starting_structure": "a calculated one from the Alexandria database"}, "values": {"mean_charges_e": {"Sr": 1.31, "Sc": 1.69, "Pt": -1.5}, "mean_basin_volumes_Å3": {"Sr": 17.7, "Sc": 10.1, "Pt": 27.9}}, "ground_state": {"method": "r²SCAN", "program": "our DFT code", "energy_above_hull_meV_per_atom": 50, "magnetic_order": "none"}, "run_times": {"this_property": ["Our DFT code, r²SCAN single point with Bader charges (4 atoms, 2,560 k-points): 16 s on 4 vCPUs (AMD EPYC)."]}}